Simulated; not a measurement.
{"formula": "C16H34Cu2N8O2PtS4", "space_group": "P-1", "property": "band gap", "method": {"name": "HSE06, without phonons or spin–orbit coupling, but for the values that name the coupling", "program": "dft", "known_error": "In our tests on nine magnetic oxides of copper, HSE06's gap was always wider than the measured one, by 1.4 eV on average."}, "notes": ["The least direct gap is taken within one spin.", "Excitations within a partly filled d shell can absorb light far below this gap.", "That is with the moments along c, and is only an estimate, since a magnet's band edges may be other states in the two methods.", "Coordinates of k are in the reciprocal axes of the conventional cell.", "The remaining notes are on the crystal's structure and ground state.", "r²SCAN binds monovalent Cu in oxides too weakly against divalent Cu and the metal, by about 0.1 eV for each Cu atom in our test against measurement. So it makes Cu₂O unstable against CuO and Cu, though the real one is stable.", "r²SCAN+rVV10 can choose the wrong magnetic order, or give one to a crystal that really has none."], "caution": "The crystal's structure or ground state is in some doubt; see the notes after the results.", "values": {"band_gap_eV": 3.19, "gap_type": "between opposite spins", "valence_top_at": "zone-boundary point k = (0.5, −0.5, 0)", "conduction_bottom_at": "zone-boundary point k = (0, 0.5, 0.5)", "least_direct_gap_eV": 3.21, "least_direct_gap_at": "Γ", "band_gap_with_spin_orbit_eV": 3.19, "sizes_of_the_largest_moments_within_atomic_spheres_μB": {"Cu": 0.71}}, "structure": {"cell": {"a": 8.502, "b": 8.776, "c": 9.904, "alpha": 72.89, "beta": 68.71, "gamma": 89.32}, "sites": [["N", "2i", 0.171, 0.7062, 0.6121], ["N", "2i", 0.3117, 0.7264, 0.1826], ["N", "2i", 0.3763, 0.6366, 0.7859], ["N", "2i", 0.4309, 0.1712, 0.5919], ["H", "2i", 0.0272, 0.5, 0.6364], ["H", "2i", 0.046, 0.5615, 0.8366], ["H", "2i", 0.0676, 0.3184, 0.4057], ["H", "2i", -0.0087, 0.7612, 0.802], ["H", "2i", 0.1084, 0.64, 0.45], ["H", "2i", 0.0822, 0.932, 0.5529], ["H", "2i", 0.2261, 0.4139, 0.9118], ["H", "2i", 0.1823, 0.7154, 0.9492], ["H", "2i", 0.3165, 0.4964, 1.0155], ["H", "2i", 0.2498, 0.8879, 0.4016], ["H", "2i", 0.2956, 0.94, 0.5432], ["H", "2i", 0.2806, 0.8594, 0.7691], ["H", "2i", 0.4451, 0.4086, 0.8772], ["H", "2i", 0.3629, 0.3518, 0.259], ["H", "2i", 0.3854, 0.5851, 0.3457], ["H", "2i", 0.4397, 0.1641, 0.3166], ["H", "2i", 0.4821, 0.26, 0.1193], ["Cu", "2i", 0.3983, 0.6007, 0.5857], ["Pt", "1a", 0, 0, 0], ["C", "2i", 0.0522, 0.6266, 0.5709], ["C", "2i", 0.0969, 0.6873, 0.7768], ["C", "2i", 0.2018, 0.8776, 0.5222], ["C", "2i", 0.2327, 0.7332, 0.8263], ["C", "2i", 0.2931, 0.1806, 0.6718], ["C", "2i", 0.3386, 0.4791, 0.905], ["C", "2i", 0.2891, 0.8541, 0.1178], ["C", "2i", 0.4669, 0.2794, 0.2275], ["O", "2i", 0.3943, 0.5063, 0.4341], ["S", "2i", 0.0958, 0.2064, 0.7691], ["S", "2i", 0.2607, 0.0351, 0.0222]], "relaxed_in": "r²SCAN+rVV10", "starting_structure": "a measured one from the Crystallography Open Database"}, "ground_state": {"method": "r²SCAN+rVV10", "program": "dft", "energy_above_hull_meV_per_atom": 211, "band_gap_eV": 1.54, "band_gap_with_spin_orbit_eV": 1.54, "magnetic_order": "ferromagnetic", "kind_of_order_is_decided_in_this_method": false}, "notes_on_the_results": {"notes": ["The valence top is in the majority spin, and the conduction bottom in the other.", "Spin–orbit coupling doesn't change the gap in r²SCAN+rVV10 on this structure, and so is taken not to change HSE06's.", "The remaining notes are on the crystal's structure and ground state.", "The crystal's relaxation moved far from the starting structure.", "Its volume ends 8% smaller than in the measured structure from which it began. The calculation leaves out thermal and zero-point expansion.", "The magnetic order is undecided, since the lowest states are too close to rank with confidence.", "The gap depends on the order: in r²SCAN+rVV10 and on the same k-points, another state, with opposed spins and no net moment, has a gap that is 0.06 eV wider."]}, "run_times": {"this_property": ["HSE06 single point with band energies (67 atoms, 12 k-points, bands at 7 k-points, spin-polarised): 1.9 min on 32 vCPUs (AMD EPYC)."]}}